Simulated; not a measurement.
{"formula": "MnCrTiO6", "space_group": "P4_2nm", "property": "spontaneous polarisation and its reversal", "method": {"name": "r²SCAN+U (U = 1.7 eV on Mn, 1 eV on Cr and 1.4 eV on Ti), with a search for a non-polar structure from which the Berry phase could be followed, at 0 K", "program": "The DFT code, with our own scripts for that search", "known_error": "The error of these figures isn't known, since our tests against measurement counted no such run."}, "notes": ["Of two far references that were found, DFT was given only the one that a learned potential, PET-OMat, chose after relaxing each itself. No value here is the potential's.", "References were sought only in the crystal's primitive cell. An antipolar order that needs a larger cell wasn't tried, and could lie far lower, even below the crystal.", "The search can miss a real ferroelectric, as in our tests it did NaNO₂, which reverses by turning its groups.", "The remaining notes are on the crystal's structure and ground state.", "In our tests on oxides, the gap in r²SCAN with a U missed measured ones by 0.5 eV on average, and was about as often too wide as too narrow.", "r²SCAN+U can choose the wrong magnetic order, or give one to a crystal that really has none."], "caution": "Some of these results are doubtful; see the notes after them.", "values": {"spontaneous_polarisation_μC_per_cm2": null, "switching_barrier_upper_bound_meV_per_atom": null, "polar_well_depth_upper_bound_meV_per_atom": null, "ideal_switching_field_upper_bound_MV_per_cm": null}, "structure": {"cell": {"a": 4.472, "c": 8.767}, "sites": [["Mn", "2a", 0, 0, 0], ["Cr", "2a", 0, 0, 0.3334], ["Ti", "2a", 0, 0, 0.6631], ["O", "4c", 0.1913, 0.1913, 0.1658], ["O", "4c", 0.1997, 0.1997, 0.8358], ["O", "4c", 0.2002, 0.2002, 0.4991]], "relaxed_in": "r²SCAN+U (U = 1.7 eV on Mn, 1 eV on Cr and 1.4 eV on Ti)", "starting_structure": "a calculated one from the Alexandria database"}, "ground_state": {"method": "r²SCAN+U", "program": "dft", "energy_above_hull_meV_per_atom": 37, "magnetic_order": "ferromagnetic", "kind_of_order_is_decided_in_this_method": false}, "notes_on_the_results": {"notes": ["This run failed a check, so its figures are only in these notes, as calculated, and aren't given as values. The non-polar structure that was found is so distant that, without a firm path to it, it says little of the polar well.", "No polarisation or barrier is given. The reference is a non-polar structure halfway to the reversed crystal, but it came out with no gap, or one under 0.15 eV, which in a magnet may be a failing of the calculation. Each atom is taken straight to a nearby place of its kind in the reversed copy, so routes on which a group turns far, and most on which layers slide, aren't tried.", "Relaxed with its symmetry held, the reference has space group P-1, and came out 242 meV per atom above the crystal.", "With its own axes and origin, it has a = 4.905 Å, b = 5.366 Å, c = 7.489 Å, alpha = 91.21°, beta = 90.52° and gamma = 92.99°, with Mn at 2i (0.119, 0.6891, 0.7511), Cr at 1a (0, 0, 0), Cr at 1h (0.5, 0.5, 0.5), Ti at 1b (0, 0, 0.5), Ti at 1e (0.5, 0.5, 0), O at 2i (0.0011, 0.0414, 0.7536), O at 2i (0.161, 0.3219, 0.0672), O at 2i (0.1722, 0.3325, 0.4303), O at 2i (0.3139, 0.8002, 0.5502), O at 2i (0.3174, 0.8072, 0.9513) and O at 2i (0.3771, 0.4396, 0.748).", "This reference did relax, but we give no depth for the polar well where a calculation on its route failed or is in doubt.", "The search found only far references, which take a large shear, or a shift of over 1.2 Å for some atom or 0.56 Å as a root mean square. A real crystal may well not switch by so long a route.", "With a U this crystal's electrons have several states, which weren't searched again in the reference. That could therefore lie lower, so its energy, the well's depth and the field aren't given as values. Where a reference slides back into the crystal, it is relaxed again from a symmetric filling of the orbitals, which can leave it tens of meV per atom too high.", "The remaining notes are on the crystal's structure and ground state.", "The magnetic order is undecided, since the lowest states are too close to rank with confidence.", "The gap depends on the order: in r²SCAN+U and on the same k-points, another state, with opposed spins and no net moment, has a gap that is 0.46 eV wider."]}, "run_times": {"this_property": ["The learned potential PET-OMat, screening of polarisation-switching paths (18 atoms, 2 paths): 27 s on 4 vCPUs (AMD EPYC).", "r²SCAN+U relaxation, 2 runs (18 atoms, spin-polarised): 38 s (192 k-points, 2 steps) and 3.4 min (100 k-points, 17 steps) on 16 vCPUs.", "r²SCAN+U single point (18 atoms, 450 k-points, spin-polarised): 2.3 min on 16 vCPUs (Intel Xeon).", "Together these used 1.7 vCPU-hours."]}}